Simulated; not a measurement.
{"formula": "Ga2AlCrO6", "space_group": "R3", "property": "spontaneous polarisation and its reversal", "method": {"name": "r²SCAN+U (U = 1 eV on Cr), by the Berry phase along a path from a relaxed non-polar structure, at 0 K", "program": "The DFT code, with our own scripts for that structure, the path, the branch and the barrier", "known_error": "In our tests on 22 ferroelectric phases, the polarisation at 0 K was typically 28% from the one measured at finite temperature and usually too high, by half or more in all five with barriers under 5 meV per atom. At worst it was 6.6 times the measured one in SrBi₂Ta₂O₉ and 3.5 times in Sn₂P₂S₆, or 1.9 and 2.3 times other published values, which we took up only after seeing those misses. No measurement tests the barrier or the field."}, "notes": ["The polarisation is the change from the reference, a non-polar structure halfway to the reversed crystal, on the one branch that the Berry phase follows over 10 points of a path from there to the crystal, which are interpolated and not relaxed. It is the charge that this route carries, and one that moves other atoms, or turns whole molecules, can give another size or the opposite sign.", "The reference was relaxed with its symmetry held, and is given with its own axes, origin and order of sites.", "The shifts of the crystal's sites run from the reference to the crystal, and are measured from the mean of the O atoms.", "The ideal field comes from the path's steepest slope of the energy against the polarisation, with the whole crystal turning over at once. Real crystals switch at far lower fields, by moving the walls between domains, if they don't break down first.", "Of four far references that were found, DFT was given only the two that a learned potential, PET-OMat, chose after relaxing each itself. No value here is the potential's.", "References were sought only in the cell of the crystal's magnetic order. An antipolar order that needs a larger cell wasn't tried, and could lie far lower, even below the crystal.", "The remaining notes are on the crystal's structure and ground state.", "In our tests on oxides, the gap in r²SCAN with a U missed measured ones by 0.5 eV on average, and was about as often too wide as too narrow.", "r²SCAN+U can choose the wrong magnetic order, or give one to a crystal that really has none."], "caution": "Some of these results are doubtful; see the notes after them.", "values": {"spontaneous_polarisation_μC_per_cm2": 96.3, "switching_barrier_upper_bound_meV_per_atom": 129, "polar_well_depth_upper_bound_meV_per_atom": 52.9, "ideal_switching_field_upper_bound_MV_per_cm": 66.8, "its_components_along_the_axes_μC_per_cm2": {"c": 96.3}, "quanta_between_branches_μC_per_cm2": {"c": 228}, "shifts_along_the_polarisation_Å": {"Ga1": 0.16, "Ga2": 1.36, "Al": 0.19, "Cr": 0.18, "O1": -0.09, "O2": 0.09}, "reference_band_gap_eV": 3.73, "reference_energy_above_the_crystal_meV_per_atom": 52.9, "reference_structure": {"space_group": "R-3", "cell": {"a": 4.996, "c": 13.421}, "sites": [["Ga", "6c", 0, 0, 0.2046], ["Al", "3a", 0, 0, 0], ["Cr", "3b", 0, 0, 0.5], ["O", "18f", 0.0146, 0.308, 0.0884]]}}, "structure": {"cell": {"a": 4.935, "c": 13.35}, "sites": [["Ga", "3a", 0, 0, 0], ["Ga", "3a", 0, 0, 0.4992], ["Al", "3a", 0, 0, 0.2069], ["Cr", "3a", 0, 0, 0.7055], ["O", "9b", 0.0292, 0.3488, 0.2741], ["O", "9b", 0.0373, 0.6712, 0.7772]], "relaxed_in": "r²SCAN+U (U = 1 eV on Cr)", "starting_structure": "a calculated one from the Alexandria database"}, "ground_state": {"method": "r²SCAN+U", "program": "dft", "energy_above_hull_meV_per_atom": 20, "magnetic_order": "antiferromagnetic"}, "notes_on_the_results": {"notes": ["The path has a hump, 47% of the way from the crystal to the reference. It may be far smaller or absent on a better path, and another route could be easier. Without the hump, the barrier would be the reference's own height.", "The path has a gap at every point that was calculated.", "The search went on to far references, which take a large shear, or a shift of over 1.2 Å for some atom or 0.56 Å as a root mean square. Their paths' values are printed only for comparison, since a real crystal may well not switch by so long a route.", "A far one, in space group C2/m, lies 535 meV per atom above the crystal. Its unrelaxed path's barrier is 748 meV per atom, and it carries 17.6 μC/cm².", "A far one, in space group C2/m, lies 494 meV per atom above the crystal. Its unrelaxed path's barrier is 811 meV per atom, and it carries 17.6 μC/cm²."]}, "run_times": {"this_property": ["r²SCAN+U relaxation, 6 runs (20 atoms, spin-polarised): from 9 s (40 k-points, 2 steps) to 64 s (60 k-points, 13 steps) on 16 vCPUs (Intel Xeon), summing to 3.6 min.", "r²SCAN+U single point, 2 runs (20 atoms, spin-polarised): 29 s (224 k-points) and 31 s (168 k-points) on 16 vCPUs (Intel Xeon).", "r²SCAN+U single point with band energies, 6 runs (20 atoms, spin-polarised): from 27 s (224 k-points, bands at 46 k-points) to 59 s (224 k-points, bands at 179 k-points) on 16 vCPUs (Intel Xeon), summing to 4.5 min.", "r²SCAN+U single point with Berry-phase polarisation, 41 runs (20 atoms, spin-polarised): from 12 s (75 k-points) to 61 s (144 k-points) on 16 vCPUs, summing to 22 min.", "The learned potential PET-OMat, screening of polarisation-switching paths (20 atoms, 4 paths): 24 s on 4 vCPUs (AMD EPYC).", "Together these used 8.3 vCPU-hours."]}}